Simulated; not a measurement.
{"formula": "Cs2B12Br12", "space_group": "R-3", "property": "band gap under pressure", "method": {"name": "r²SCAN+rVV10, from cells of slightly less and more volume with the shape and atoms relaxed, at 0 K", "program": "dft", "known_error": "In our tests of r²SCAN on nine mostly stiff crystals without moments, the gap's dE/d ln V was on average 1.0 eV from the measured one and its dE/dP 7 meV per GPa, though a soft crystal's error per GPa can be many times that."}, "notes": ["Its molecules, chains or layers are only weakly bound to one another, so the modulus, and any slope per GPa, is rough.", "The remaining notes are on the crystal's structure and ground state.", "The gap in r²SCAN+rVV10 is typically 20 to 30% too narrow, by our tests."], "caution": "Some of these results are doubtful; see the notes after them.", "values": {"gap_slope_with_pressure_meV_per_GPa": -63.6, "gap_slope_with_log_volume_eV": 0.64, "least_direct_gap_slope_with_log_volume_eV": 0.5, "hydrostatic_bulk_modulus_GPa": 10.1}, "structure": {"cell": {"a": 9.692, "c": 22.822}, "sites": [["Cs", "6c", 0, 0, 0.088], ["B", "18f", 0.0283, 0.1178, 0.5591], ["B", "18f", 0.0456, 0.1895, 0.4858], ["Br", "18f", 0.0245, 0.7635, 0.2018], ["Br", "18f", 0.0556, 0.2505, 0.6275]], "relaxed_in": "r²SCAN+rVV10", "starting_structure": "a calculated one from the Materials Cloud three-dimensional crystals database, as copied in the data set Massive Atomic Diversity"}, "ground_state": {"method": "r²SCAN+rVV10", "program": "dft", "energy_above_hull_meV_per_atom": 13, "band_gap_eV": 3.15, "magnetic_order": "none"}, "notes_on_the_results": {"notes": ["With 2% less and more volume (steps of 0.02 in ln V), and the shape and atoms relaxed, the pressure changes by +0.22 and −0.18 GPa, which is a bulk modulus of 10.1 GPa. Each 1% of volume changes a by 0.32% and c by 0.36%.", "The r²SCAN+rVV10 gap changes by −12 meV when squeezed and by +14 meV when stretched, so dE/d ln V is 0.64 eV and dE/dP is −63.6 meV per GPa.", "The least direct gap changes by −9 meV when squeezed and by +11 meV when stretched, so its dE/d ln V is 0.50 eV and its dE/dP is −49.8 meV per GPa.", "Its elastic constants didn't settle whether the structure is mechanically stable, and these results are for it with its symmetry kept.", "A slope of under 1 eV in the volume is within the method's error, so even its sign is unsure.", "The remaining notes are on the crystal's structure and ground state.", "The crystal lies 13 meV per atom above another structure of this formula, one from the Materials Project in space group R-3 too but with its atoms arranged differently."]}, "run_times": {"this_property": ["r²SCAN+rVV10 relaxation in a fixed cell, 5 runs (26 atoms, 4×4×4 k-mesh): from 8 s (2 steps) to 33 s (5 steps) on 16 vCPUs, summing to 73 s.", "r²SCAN+rVV10 single point with band energies, 3 runs (26 atoms, 16 k-points, bands at 26 k-points): 6 to 13 s each on 16 vCPUs, summing to 27 s.", "Together these used 27 vCPU-minutes."]}}